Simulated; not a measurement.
{"formula": "K2ReF6", "space_group": "P4_2/mnm", "property": "band gap", "method": {"name": "HSE06, without phonons or spin–orbit coupling", "program": "dft", "known_error": "In our one test on a magnet of a 4d or 5d metal HSE06's gap was about 2 eV wider than the measured one, and in 44 magnetic insulators of 3d metals it missed by 0.7 eV on average."}, "notes": ["The least direct gap is taken within one spin.", "Excitations within a partly filled d shell can absorb light far below this gap.", "Spin–orbit coupling, which is left out, may change this gap.", "The remaining notes are on the crystal's structure and ground state.", "The magnetic orders were compared without spin–orbit coupling, which is strong on Re, and can change which is lowest.", "r²SCAN can choose the wrong magnetic order, or give one to a crystal that really has none."], "caution": "The crystal's structure or ground state is in some doubt; see the notes after the results.", "structure": {"cell": {"a": 5.499, "c": 11.196}, "sites": [["K", "4e", 0, 0, 0.3372], ["Re", "2a", 0, 0, 0], ["F", "4f", 0.2524, 0.2524, 0], ["F", "8j", 0.3288, 0.3288, 0.3709]], "relaxed_in": "r²SCAN", "starting_structure": "a calculated one from the Open Quantum Materials Database"}, "values": {"band_gap_eV": 4.17, "gap_type": "between opposite spins", "valence_top_at": "Γ", "conduction_bottom_at": "Γ", "least_direct_gap_eV": 5.02, "least_direct_gap_at": "Γ", "band_gap_with_spin_orbit_eV": null}, "ground_state": {"method": "r²SCAN", "program": "dft", "energy_above_hull_meV_per_atom": 31, "band_gap_eV": 2.69, "band_gap_with_spin_orbit_eV": 2.34, "magnetic_order": "ferromagnetic", "kind_of_order_is_decided_in_this_method": false}, "notes_on_the_results": {"notes": ["The valence top is in the majority spin, and the conduction bottom in the other.", "HSE06 with spin–orbit coupling isn't set up here for magnets. The change that the coupling makes in r²SCAN would leave a gap of 3.81 eV, but what it does to this partly filled shell there needn't hold in HSE06.", "The remaining notes are on the crystal's structure and ground state.", "The crystal lies 31 meV per atom above another structure of this formula, a measured one (COD 2106284) in space group P-3m1.", "The magnetic order is undecided, since the lowest states are too close to rank with confidence."]}, "run_times": {"this_property": ["HSE06 single point (18 atoms, 32 k-points, spin-polarised): 46 s on 16 vCPUs (Intel Xeon)."]}}